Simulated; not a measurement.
{"formula": "Ag2US3", "space_group": "C2/m", "property": "magnetic ground state among collinear orders", "method": {"name": "r²SCAN", "program": "dft", "known_error": "On compounds of Ce, Yb and the actinides in our tests, it told rightly whether a magnet has a net moment or is an antiferromagnet in 29 of 41, and gave moments to 30 of 43 that have no magnetic order. Its competing phases and elements may have used any of our builds. Put on one zero, their energies agreed within 0.13 meV per atom in nine of ten, but about one magnetic run in fifty ended in another state."}, "notes": ["The moments are spins alone, and a site's is that within a sphere whose radius is about 0.4 of its atom's shortest bond.", "A label such as U1 counts that element's sites, in the structure's order.", "The values with spin–orbit coupling rest on a further run, with no atom moved and the spins started along c. All the others leave it out. A small change in an actinide's spin doesn't show that the coupling matters little.", "A partly filled 5f shell has several states in r²SCAN, and a calculation can end in one that is up to 0.1 eV per atom above the lowest, with another gap and another ranking of the magnetic orders.", "The moments on uranium are the spins alone, without the orbital moment, which opposes the spin and is usually as large or larger. The real moments on uranium, and their order, may be quite different, or they may vanish.", "r²SCAN puts the filled 5f levels of uranium too high and the empty ones too low, so the real gap may be much wider than r²SCAN's."], "caution": "Some of these results are doubtful; see the notes after them.", "values": {"magnetic_order": "ferromagnetic", "kind_of_order_is_decided_in_this_method": false, "net_moment_μB_per_formula_unit": 2.0, "magnetisation_T": 0.17, "site_moments_μB": {"U1": 1.95, "U2": 1.93, "S1": -0.04, "S2": -0.05, "S3": -0.06}, "with_spin_orbit": {"sizes_of_spin_moments_μB": {"U": 1.8}, "net_spin_moment_μB_per_formula_unit": 1.89}, "without_it_on_the_same_k_points": {"sizes_of_spin_moments_μB": {"U": 1.94}, "net_spin_moment_μB_per_formula_unit": 2.0}, "list_of_orders": [{"order": "parallel spins", "energy_meV_per_magnetic_atom": 0}, {"order": "spins opposed in none of the U1–U1 pairs at 4.18 Å, none of the U1–U2 pairs at 5.06 Å and all at 7.39 Å", "energy_meV_per_magnetic_atom": 0.1}, {"order": "spins opposed in all of the U1–U1 pairs at 4.18 Å, half of the U1–U2 pairs at 5.06 Å and half at 7.39 Å", "energy_meV_per_magnetic_atom": 0.8}]}, "structure": {"cell": {"a": 15.344, "b": 4.182, "c": 9.225, "beta": 111.12}, "sites": [["Ag", "4i", 0.171, 0, 0.4507], ["Ag", "4i", 0.316, 0, 0.1118], ["U", "2a", 0, 0, 0], ["U", "2d", 0, 0.5, 0.5], ["S", "4i", 0.0025, 0, 0.7009], ["S", "4i", 0.3151, 0, 0.3737], ["S", "4i", 0.378, 0, 0.9089]], "relaxed_in": "r²SCAN", "starting_structure": "a calculated one from the Alexandria database"}, "ground_state": {"method": "r²SCAN", "program": "dft", "energy_above_hull_meV_per_atom": 35}, "notes_on_the_results": {"notes": ["A run with spin–orbit coupling can settle in several states, so it was started both afresh and from the saved density of a run without the coupling. The start from the density gives the values with the coupling, since it ended 42 meV per uranium atom below the fresh start, which had a gap of 0.16 eV. The run without the coupling on the same k-mesh was started from the saved density too, since a fresh one doesn't reliably find the ground state. These starts can't rule out a still lower state. Each run that read the density was on the DFT code, and its time includes a repeat of the run that saved it.", "By their coarse meshes of k-points, the list's energies can be several meV off.", "The magnetic order is undecided, since the lowest states are too close to rank with confidence. One of them has opposed spins and no net moment, and the values are for another.", "No state is clearly lower than this one, of those found from 11 collinear starts. The list's distances and energies, per U, are from rougher runs with fewer k-points, on the structure relaxed from parallel spins. With the two compared states relaxed and with the full k-points, the best other state (spins opposed in all of the U1–U1 pairs at 4.18 Å, half of U1–U2 at 5.06 Å and half at 7.39 Å) lies 0.6 meV per U lower. That is so slight that parallel spins are shown by convention. The gap depends on the order: in r²SCAN and on the same k-points, another state, with opposed spins and no net moment, has a gap that is 0.31 eV wider. In the rougher runs, an opposed order at +3.7 meV per U has a gap in r²SCAN that is 0.38 eV wider than parallel spins'. The list leaves out further states, from +3.4 up."]}}